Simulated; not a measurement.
{"material": "amorphous Hf₇₄Ge₂₆ oxide", "nominal_atomic_percent": {"Ge": 8.67, "Hf": 24.67, "O": 66.67}, "how_its_cells_were_made": "The learned potential PET-MAD-S 1.6 cooled 6 melts of about 102 atoms (starting temperature 4100 to 4500 K) at 91 to 99 K/ps, with its pressure corrected to DFT's, to 45% of their starting temperature, and then to 300 K in a few ps. VASP, in r²SCAN+rVV10 without spin, then relaxed each glass's atoms and volume at 0 K. Springs kept the hot anions from pairing. So fast a quench leaves more disorder than a real glass has, and the composition may really crystallise or unmix.", "cell": "Number 4 of 6. One cell's values scatter about the glass's.", "atoms_in_the_cell": {"Ge": 9, "Hf": 25, "O": 68}, "structure": {"method": "A learned potential's quench, last relaxed in r²SCAN+rVV10 by our DFT code.", "cubic_cell_side_angstrom": 10.79, "positions_angstrom": {"Ge": [[5.98, 4.3, 4.57], [9.02, 8.11, 7.41], [4.51, 10.61, 1.59], [4.28, 5.05, 1.98], [0.15, 1.75, 2.48], [5.63, 2.39, 0.31], [9.8, 2.96, 0.02], [3.04, 4.61, 6.52], [3.68, 2.33, 5.03]], "Hf": [[2.97, 10.09, 5.6], [6.35, 10.12, 6.03], [2.44, 8.5, 8.91], [9.82, 10.47, 4.83], [2.42, 2.93, 0.32], [6.09, 6.19, 7.04], [4.35, 5.61, 9.7], [8.42, 2.95, 5.96], [5.65, 9.18, 9.12], [8.88, 9.03, 0.05], [7.74, 8.06, 3.91], [1.33, 9.87, 0.83], [6.17, 7.63, 1.07], [0.94, 7.8, 5.22], [8.21, 5.78, 9.76], [0.9, 1.02, 8.35], [4.48, 7.36, 4.37], [1.58, 4.92, 3.42], [4.11, 1.31, 8.19], [0.28, 5.32, 7.31], [7.88, 4.45, 2.03], [0.82, 5.99, 10.45], [7.06, 1.35, 3.57], [8.54, 0.66, 8.56], [10.03, 6.9, 2.28]], "O": [[10.45, 9.0, 1.33], [9.33, 9.14, 8.77], [9.12, 1.57, 4.55], [8.28, 0.07, 10.49], [1.2, 10.25, 9.55], [10.11, 5.17, 9.08], [2.38, 8.61, 6.93], [7.16, 8.01, 10.05], [4.62, 0.24, 6.59], [4.82, 9.25, 5.03], [6.54, 7.19, 5.25], [3.39, 6.03, 3.21], [1.1, 6.11, 1.68], [9.45, 2.18, 1.59], [7.68, 10.17, 4.07], [7.17, 5.87, 0.76], [0.57, 3.76, 0.13], [0.04, 0.16, 3.11], [5.83, 5.0, 2.88], [2.6, 4.85, 10.26], [0.81, 9.83, 5.39], [10.13, 1.82, 9.51], [4.52, 6.41, 0.87], [4.07, 2.89, 6.71], [2.3, 0.73, 7.06], [1.7, 3.96, 7.52], [2.96, 0.94, 4.36], [1.47, 6.7, 8.67], [4.24, 7.62, 9.44], [5.14, 2.77, 4.14], [5.64, 1.91, 9.44], [6.8, 10.49, 8.04], [5.56, 0.26, 2.86], [0.25, 6.3, 3.98], [6.9, 4.44, 6.11], [2.98, 3.84, 2.09], [10.08, 0.52, 7.16], [0.65, 3.18, 3.27], [6.77, 2.49, 1.62], [9.7, 4.95, 1.76], [4.74, 5.46, 5.37], [9.88, 4.19, 6.23], [4.11, 5.49, 7.68], [8.3, 3.85, 10.59], [7.57, 3.47, 3.92], [7.98, 8.36, 1.79], [6.76, 1.26, 5.54], [3.0, 9.86, 1.88], [1.28, 1.34, 1.09], [2.67, 8.31, 4.34], [9.66, 6.96, 0.0], [3.92, 10.2, 9.03], [8.03, 2.35, 7.77], [2.68, 3.8, 4.89], [1.89, 5.95, 5.87], [6.28, 5.44, 9.0], [8.37, 9.13, 6.14], [4.18, 1.43, 0.83], [5.44, 9.53, 0.5], [1.74, 8.07, 10.79], [10.44, 7.31, 6.76], [5.74, 7.94, 2.96], [8.27, 6.24, 3.25], [5.75, 8.2, 7.39], [8.08, 6.67, 7.79], [2.54, 2.01, 9.33], [9.82, 8.44, 4.02], [4.81, 3.96, 0.32]]}}, "density": {"method": "The volume that VASP's r²SCAN+rVV10 gave after the learned potential's quench.", "known_error": "It was 4% from the measured density (root mean square) in 45 oxide glasses and dense films.", "g_per_cm3": 8.2}, "thermal_conductivity": {"method": "Calculated by the harmonic theory of Allen and Feldman, in r²SCAN+rVV10 without spin, by our plane-wave PAW DFT code. That relaxed the cell's atoms again at its volume, to 0.003 eV/Å, and found its force constants by perturbation theory, at 500 eV and Γ. They were interpolated to 4×4×4 wavevectors, with the long-ranged forces of the Born charges. A mode's diffusivity sums its couplings to the others by the heat flux, and we gave that sum's delta function a Gaussian's standard deviation of 1.1 meV, which is four spacings of the lower half of the modes. The modes have Bose–Einstein statistics, and the structure is frozen at every temperature. Anharmonicity, the long free paths of sound waves, any electrons' heat and a film's interfaces are left out.", "known_error": "It usually reads low, and it failed its check on films. For about 55 bulk oxide glasses at room temperature, it gave a median 0.8 of the measured value, and 0.65 to 1.1 for eight in ten. About a quarter of those were measured as diffusivities, which we multiplied by our own heat capacities. For 19 oxide and nitride films the median was 0.8 too, but that range was 0.5 to 1.6, and it predicted the changes between one laboratory's films no better than assuming none. In–Zn and In–Ga–Zn oxides read 0.45 to 0.75, and no oxide of Hf or Zr could be checked. Other temperatures are nearly unchecked, and the cold values can be much lower still, as Si₃N₄'s was at 100 K.", "at_300_k_w_per_m_k": 0.766, "along_x_y_and_z_at_300_k_w_per_m_k": [0.772, 0.76, 0.766], "by_temperature_w_per_m_k": {"100 K": 0.378, "150 K": 0.52, "200 K": 0.627, "250 K": 0.707, "300 K": 0.766, "400 K": 0.842, "500 K": 0.885, "600 K": 0.912}}, "dielectric_response": {"method": "Perturbation theory in r²SCAN+rVV10 by our DFT code, on a shifted 2×2×2 mesh, with the ions' part from the harmonic modes at Γ. One soft mode can dominate that part in a cell.", "known_error": "These weren't themselves checked against measurements. In 356 oxide cells both constants were a median 2% above those of a method in VASP, whose static constant erred by about 25% against measured oxides. That one was 1.6 to 1.8 times too high for five of nine films with much La or Zr, and only 0.4 to 0.6 of the four highest measured constants, those of Nb₂O₅, SrTa₂O₆, LaLuO₃ and a bismuth borate.", "electronic_dielectric_constant": 4.1, "static_dielectric_constant": 17.9, "mean_born_charges_e": {"Ge": 3.74, "Hf": 4.99, "O": -2.33}}, "run_times": ["r²SCAN+rVV10 relaxation, perturbation theory with a field and Allen–Feldman sums in our DFT code (102 atoms): 824 s on 16 vCPUs (AMD EPYC)."]}